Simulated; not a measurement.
{"formula": "C10H8AgClN2", "space_group": "C2/c", "property": "band gap under pressure", "method": {"name": "r²SCAN+rVV10, from cells of slightly less and more volume with the shape and atoms relaxed, at 0 K", "program": "dft", "known_error": "In our tests of r²SCAN on nine mostly stiff crystals without moments, the gap's dE/d ln V was on average 1.0 eV from the measured one and its dE/dP 7 meV per GPa, though a soft crystal's error per GPa can be many times that."}, "notes": ["Its molecules, chains or layers are only weakly bound to one another, so the modulus, and any slope per GPa, is rough.", "The remaining notes are on the crystal's structure and ground state.", "r²SCAN+rVV10 puts Cu's and Ag's filled d levels too high, so such a compound's gap is typically 0.6 to 1.1 eV too narrow, and can close."], "caution": "Some of these results are doubtful; see the notes after them.", "values": {"gap_slope_with_pressure_meV_per_GPa": -127, "gap_slope_with_log_volume_eV": 2.26, "least_direct_gap_slope_with_log_volume_eV": 2.27, "hydrostatic_bulk_modulus_GPa": 17.8}, "structure": {"cell": {"a": 12.827, "b": 13.328, "c": 5.833, "beta": 116.54}, "sites": [["Ag", "4e", 0, 0.0822, 0.25], ["C", "8f", 0.064, 0.3648, 0.3128], ["C", "8f", 0.1256, 0.3988, 0.1821], ["C", "8f", 0.1285, 0.3368, 0.5687], ["C", "8f", 0.2458, 0.4059, 0.3103], ["C", "8f", 0.2487, 0.3467, 0.6828], ["N", "8f", 0.1929, 0.1186, 0.4422], ["H", "8f", 0.0803, 0.4229, -0.0158], ["H", "8f", 0.086, 0.3039, 0.6749], ["H", "8f", 0.198, 0.1729, 0.1178], ["H", "8f", 0.2034, 0.068, 0.7849], ["Cl", "4e", 0, 0.8798, 0.25]], "relaxed_in": "r²SCAN+rVV10", "starting_structure": "a measured one from the Crystallography Open Database"}, "ground_state": {"method": "r²SCAN+rVV10", "program": "dft", "energy_above_hull_meV_per_atom": 236, "band_gap_eV": 1.62, "magnetic_order": "none"}, "notes_on_the_results": {"notes": ["With 2% less and more volume (steps of 0.02 in ln V), and the shape and atoms relaxed, the pressure changes by +0.39 and −0.33 GPa, which is a bulk modulus of 17.8 GPa. Each 1% of volume changes a by 0.09%, b by 0.49% and c by 0.51%, and the angles too.", "The r²SCAN+rVV10 gap changes by −46 meV when squeezed and by +45 meV when stretched, so dE/d ln V is 2.26 eV and dE/dP is −127.0 meV per GPa.", "The least direct gap changes by −46 meV when squeezed and by +45 meV when stretched, so its dE/d ln V is 2.27 eV and its dE/dP is −127.3 meV per GPa.", "Its elastic constants didn't settle whether the structure is mechanically stable, and these results are for it with its symmetry kept."]}, "run_times": {"this_property": ["r²SCAN+rVV10 relaxation in a fixed cell, 9 runs (44 atoms, 90 k-points): from 20 s (1 step) to 52 s (8 steps) on 16 vCPUs (AMD EPYC), summing to 5.0 min.", "r²SCAN+rVV10 single point with band energies, 3 runs (44 atoms, 24 k-points, bands at 55 k-points): 13 to 15 s each on 16 vCPUs (AMD EPYC), summing to 43 s.", "Together these used 92 vCPU-minutes."]}}